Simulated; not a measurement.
{"formula": "Ca2Ag3Au2", "space_group": "C2/m", "property": "orbital make-up of the electronic states", "method": {"name": "r²SCAN, with Löwdin's projections of the states", "program": "our DFT code", "known_error": "In our tests on 61 crystals, our DFT code and VASP agreed within 0.05 eV on a centre and 1 point on a share nine times in ten, but another choice of orbitals often changes a share by 10 to 60% of itself, and typically moves a centre by 0.1 eV, or by 0.3 for an early metal's d and 0.7 for a metal's p."}, "notes": ["Our DFT code projects the states on free atoms' orbitals, made orthogonal by Löwdin's method, and our own script averages over energy, so counts and shares are approximate.", "A shell's centre is the mean energy of the middle 80% of its filled states, over all its element's atoms, and its marks are the means around their 10% and 90% points. Its count includes its share of the bonds, so a formally empty shell has one too.", "Energies are from the Fermi level, and states are counted down to −12 eV. A shell may have gaps between its marks, so its centre is a mean and needn't be a level. Weight in a distant band can pull a mark far out, and the centre too.", "Densities of states are of both spins, and are converged to about 5%, except beside narrow peaks and in dips. Those at the Fermi level are averaged over about 0.1 eV, so beside a steep edge they take in its tail.", "The empty d shell of Ca is projected on for the shares, and not for the counts.", "The d shell of Ca is wide enough to take in part of the neighbours' states, so its weight at the Fermi level can be too high.", "These states are calculated without spin–orbit coupling, which would split Au 5d."], "caution": "Some of these results are doubtful; see the notes after them.", "values": {"filled_shells": {"Ag 4d": {"electrons_per_atom": 9.9, "centre_eV": -4.83, "lower_mark_eV": -5.9, "upper_mark_eV": -3.7}, "Au 5d": {"electrons_per_atom": 9.8, "centre_eV": -4.78, "lower_mark_eV": -5.9, "upper_mark_eV": -3.5}}, "states_at_the_fermi_level_per_eV_per_atom": 0.32, "mean_states_per_eV_per_atom_in_ranges_from_the_fermi_level": {"−1.5 to 0 eV": 0.29, "−0.3 to 0 eV": 0.34, "0 to 0.3 eV": 0.38, "0 to 1.5 eV": 0.44}, "shares_at_the_fermi_level_percent": {"Ca 3d": 28, "Au 5d": 4, "Ag 4d": 4, "the rest": 64}, "states_at_the_fermi_level_per_eV_per_atom_of_its_element": {"Ca 3d": 0.32, "Ag 4d": 0.029, "Au 5d": 0.047}}, "structure": {"cell": {"a": 10.273, "b": 4.106, "c": 7.267, "beta": 95.61}, "sites": [["Ca", "4i", 0.3816, 0, 0.6745], ["Ag", "2a", 0, 0, 0], ["Ag", "4i", 0.3096, 0, 0.1088], ["Au", "4i", 0.0953, 0, 0.6486]], "relaxed_in": "r²SCAN", "starting_structure": "a calculated one from the Alexandria database"}, "ground_state": {"method": "r²SCAN", "program": "our DFT code", "energy_above_hull_meV_per_atom": 43, "magnetic_order": "none"}, "notes_on_the_results": {"notes": ["Within 1.5 eV of the Fermi level the density of states, per eV and atom and averaged over about 0.1 eV, is highest (0.54) at +1.15 eV. Within 1.5 eV of the Fermi level it is lowest (0.25) at the lower end of that range.", "The rest of the states lies in shells that aren't named, such as most elements' outer s, or in no orbital, as between the atoms. At the Fermi level it is so large that the named shells are a poor description. Most metals' empty p shells aren't projected on, so their neighbours' counts and shares take in part of that weight.", "The remaining notes are on the crystal's structure and ground state.", "Another structure of this formula, one from Alexandria in space group C2/m too but with its atoms arranged differently, lies 21 meV per atom below the crystal."]}, "run_times": {"this_property": ["Our DFT code, r²SCAN single point with density of states, 2 runs (7 atoms, 405 k-points, 2,601-point k-mesh for the density of states): 27 to 29 s each on 16 vCPUs (AMD EPYC).", "Of these, the runs added for the analysis of the shells (methods run: r²SCAN) used 7.2 vCPU-minutes.", "Of these, the runs added for the analysis of the Fermi level (methods run: r²SCAN) used 7.7 vCPU-minutes.", "A calculation may also rest on runs that weren't added for it."]}}